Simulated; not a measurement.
{"formula": "Ce2PoO2", "space_group": "I4/mmm", "property": "orbital make-up of the electronic states", "method": {"name": "r²SCAN, with Löwdin's projections of the states", "program": "our DFT code", "known_error": "In our tests on 61 crystals, our DFT code and VASP agreed within 0.05 eV on a centre and 1 point on a share nine times in ten, but another choice of orbitals often changes a share by 10 to 60% of itself, and typically moves a centre by 0.1 eV, or by 0.3 for an early metal's d and 0.7 for a metal's p."}, "notes": ["Our DFT code projects the states on free atoms' orbitals, made orthogonal by Löwdin's method, and our own script averages over energy, so counts and shares are approximate.", "A shell's centre is the mean energy of the middle 80% of its filled states, over all its element's atoms, and its marks are the means around their 10% and 90% points. Its count includes its share of the bonds, so a formally empty shell has one too.", "What a shell has below the lowest energy that is counted, as in the 2s bands of N, O and F, is left out, so its count can be short.", "Energies are from the valence-band top, and states are counted down to −12 eV. A shell may have gaps between its marks, so its centre is a mean and needn't be a level. Weight in a distant band can pull a mark far out, and the centre too.", "The shares of the highest filled and the lowest empty state are means over any states that are degenerate with them. Those within 0.3 eV can differ, since a flatter band nearby can outweigh that state.", "The rest of the states lies in shells that aren't named, such as most elements' outer s, or in no orbital, as between the atoms. Most metals' empty p shells aren't projected on, so their neighbours' counts and shares take in part of that weight.", "The d shell of Ce is wide enough to take in part of the neighbours' states, so its weight in the filled states can be too high.", "These states are calculated without spin–orbit coupling, which would split Ce 4f and Po 6p.", "The remaining notes are on the crystal's structure and ground state.", "One compound that might be among its lowest competing phases, Ce₅Po₃ (structure by analogy, space group Pnma, with 32 atoms in its primitive cell), went uncalculated, so the energy above the hull may be too low.", "Rough estimates, from structures that learned potentials relaxed, put some other structures of this formula higher, and DFT didn't calculate them.", "Nearly all the compounds of Po from which the hull is built are copies of like elements' compounds, so a missing competing phase is likelier than usual.", "r²SCAN leaves the 4f electron of trivalent Ce at the Fermi level, which can make an insulator a metal. A partly filled 4f shell has several states in r²SCAN, and a calculation can end in one that is up to 0.1 eV per atom above the lowest.", "Beside the open 4f shell of trivalent Ce, Eu or Yb, the gap in r²SCAN usually opens at the 4f levels, and was 4 to 8 times too narrow in our tests on five oxides.", "r²SCAN can choose the wrong magnetic order, or give one to a crystal that really has none."], "caution": "The crystal's structure or ground state is in some doubt; see the notes after the results.", "structure": {"cell": {"a": 4.119, "c": 13.153}, "sites": [["Ce", "4e", 0, 0, 0.3387], ["Po", "2a", 0, 0, 0], ["O", "4d", 0, 0.5, 0.25]], "relaxed_in": "r²SCAN", "starting_structure": "a guess, made by putting other elements into another crystal's structure, with its cell estimated from like compounds, by learned potentials and a fit to DFT's volumes"}, "values": {"filled_shells": {"Ce 5d": {"electrons_per_atom": 1.3, "centre_eV": -4.72, "lower_mark_eV": -5.7, "upper_mark_eV": -2.2}, "Ce 4f": {"electrons_per_atom": 1.2, "centre_eV": -0.64, "lower_mark_eV": -4.1, "upper_mark_eV": -0.1}, "Po 6p": {"electrons_per_atom": 4.6, "centre_eV": -2.76, "lower_mark_eV": -4.1, "upper_mark_eV": -1.5}, "O 2p": {"electrons_per_atom": 4.7, "centre_eV": -5.0, "lower_mark_eV": -5.6, "upper_mark_eV": -3.9}}, "shares_within_0.3_eV_of_the_valence_band_top_percent": {"Ce 4f": 95, "Ce 5d": 2, "O 2p": 1, "Po 6p": 1, "the rest": 1}, "shares_within_0.3_eV_of_the_conduction_band_bottom_percent": {"Ce 4f": 90, "Ce 5d": 8, "the rest": 1}, "shares_of_the_highest_filled_state_percent": {"Ce 4f": 89, "O 2p": 5, "Po 6p": 5, "Ce 5d": 1}, "shares_of_the_lowest_empty_state_percent": {"Ce 4f": 76, "Ce 5d": 20, "the rest": 4}, "other_spins_edge_below_the_valence_band_top_eV": 1.1, "other_spins_edge_above_the_conduction_band_bottom_eV": 0.61, "top_and_bottom_have_opposite_spins": false}, "ground_state": {"method": "r²SCAN", "program": "our DFT code", "energy_above_hull_meV_per_atom": 0, "magnetic_order": "ferromagnetic", "kind_of_order_is_decided_in_this_method": false}, "notes_on_the_results": {"notes": ["The remaining notes are on the crystal's structure and ground state.", "A distortion to a lower symmetry strains the crystal by up to 0.5% and shifts atoms by up to 0.03 Å, which is averaged out in the structure that is given."]}, "run_times": {"this_property": ["Our DFT code, r²SCAN single point with density of states (10 atoms, 256 k-points, 1,372-point k-mesh for the density of states, spin-polarised): 3.4 min on 16 vCPUs (Intel Xeon)."]}}